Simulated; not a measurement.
{"formula": "Hf4RuRh3", "space_group": "I4/mmm", "property": "plasma frequency and Fermi velocity", "method": {"name": "r²SCAN", "program": "The DFT code and BoltzTraP2 26.3.1", "known_error": "In our tests on 28 metals, its plasma frequencies missed the measured ones by 13% in the median and were mostly too high, most of all in the magnets Fe and FeSn, at 1.7 and 2.6 times the measured."}, "notes": ["BoltzTraP2 interpolated the bands from 918 irreducible k-points. The sums over the Fermi surface are at 300 K, without spin–orbit coupling. The plasma frequency is Drude's, unscreened. All electrons are taken to have one mean free path λ, which isn't calculated. Correlations that make electrons heavier are left out."], "values": {"plasma_frequency_eV": 5.26, "rms_fermi_velocity_1e5_m_per_s": 5.12, "resistivity_times_mean_free_path_1e-16_ohm_m2": 9.6, "lowest_plasma_frequency_eV": 5.13, "highest_plasma_frequency_eV": 5.51, "resistivity_times_mean_free_path_along_best_axis_1e-16_ohm_m2": 9.31, "resistivity_times_mean_free_path_along_worst_axis_1e-16_ohm_m2": 9.75}, "structure": {"cell": {"a": 4.527, "c": 13.37}, "sites": [["Hf", "8g", 0, 0.5, 0.1247], ["Ru", "2a", 0, 0, 0], ["Rh", "2b", 0, 0, 0.5], ["Rh", "4e", 0, 0, 0.2447]], "relaxed_in": "r²SCAN", "starting_structure": "a calculated one from the Alexandria database"}, "ground_state": {"method": "r²SCAN", "program": "dft", "energy_above_hull_meV_per_atom": 60, "magnetic_order": "none"}, "notes_on_the_results": {"notes": ["The plasma frequency is 5.13 eV in the ab plane and 5.51 along c, with a root mean square of 5.26. On their own k-mesh, these sums have 0.69 states per eV and atom at the Fermi level.", "The resistivity times λ is 9.75 × 10⁻¹⁶ Ω m² in the ab plane and 9.31 along c, with a harmonic mean of 9.60."]}, "run_times": {"this_property": ["r²SCAN single point with band energies, 2 runs (8 atoms, 288 k-points): 19 s (bands at 60 k-points) and 43 s (bands at 153 k-points) on 4 vCPUs (Intel Xeon).", "r²SCAN single point with band energies, 5 runs (8 atoms, 288 k-points): from 8 s (bands at 338 k-points) to 35 s (bands at 918 k-points) on 16 vCPUs, summing to 1.8 min.", "BoltzTraP2, band interpolation and Boltzmann transport, 4 runs (8 atoms): from 4 s (8 bands, 60 irreducible k-points) to 10 s (7 bands, 918 irreducible k-points) on 4 vCPUs (AMD EPYC), summing to 25 s.", "Together these used 35 vCPU-minutes."]}}